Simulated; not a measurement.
{"formula": "NiSi3P4", "space_group": "I-42m", "property": "large polarons", "method": {"name": "r²SCAN, by Fröhlich's model and Feynman's solution of it, from the band masses, the Born charges and the vibrations at Γ", "program": "dft", "known_error": "In our tests on six simple semiconductors and halides, the electrons' coupling lay within 20% of the value that follows from measurements in five (listed by Devreese, arXiv:cond-mat/0004497) and was half of it in CuCl (whose measured phonon we took from memory), and holes, edges of d or f bands and compounds of Pb, Bi or Po weren't tested."}, "notes": ["Masses are in electron masses, at the polar phonons' energy from each band edge, and α is the Fröhlich coupling. The model leaves out short-range forces, which can trap a carrier whatever its α.", "Here k is in the reciprocal vectors of the cell that is given."], "caution": "Some of these results are doubtful; see the notes after them.", "values": {"electron_frohlich_coupling": 0.146, "electron_polaron_binding_meV": 5.5, "electron_polaron_mass_m_e": 0.56, "hole_frohlich_coupling": 0.111, "hole_polaron_binding_meV": 4.1, "hole_polaron_mass_m_e": 0.3, "mean_longitudinal_polar_phonon_meV": 37}, "structure": {"cell": {"a": 5.17, "c": 10.368}, "sites": [["Ni", "2a", 0, 0, 0], ["Si", "2b", 0, 0, 0.5], ["Si", "4d", 0, 0.5, 0.25], ["P", "8i", 0.2412, 0.2412, 0.1186]], "relaxed_in": "r²SCAN", "starting_structure": "a measured one from the Crystallography Open Database"}, "ground_state": {"method": "r²SCAN", "program": "dft", "energy_above_hull_meV_per_atom": 0, "magnetic_order": "none"}, "notes_on_the_results": {"notes": ["ε∞ is 16.02 and ε₀ is 18.7, and 1/ε∞ − 1/ε₀, as a mean over directions, is 0.00910. The longitudinal polar modes that screen most lie between 19 and 64 meV. One mean stands for them only roughly.", "Electrons, at the zone-boundary point k = (0, 0, 1): the conductivity mass is 0.54, and α uses ⟨√m⟩² = 0.70. Summed over the polar modes, α is 0.15, and with a mean phonon of 38 meV the length √(ħ/2mω) is 12.0 Å. The polaron is bound by 5.5 meV, and its mass is 0.56. With the band's anisotropy, the coupling is taken to add to the polaron's mass as α = 0.17 would in a round band. By direction and band, the masses run from about 0.41 to 3.9 or more, so one mass stands for them only roughly. Another valley, 0.07 eV further from the gap, is left out.", "Holes, at Γ: the conductivity mass is 0.30, and α uses ⟨√m⟩² = 0.38, over 2 bands. Summed over the polar modes, α is 0.11, and with a mean phonon of 37 meV the length √(ħ/2mω) is 16.4 Å. The polaron is bound by 4.1 meV, and its mass is 0.30. By direction and band, the masses run from about 0.15 to 3.7 or more, so one mass stands for them only roughly.", "With so narrow a calculated gap, ε∞ and a light band's mass can be far off, and the polarons' values with them.", "The remaining notes are on the crystal's structure and ground state.", "In r²SCAN, a gap as narrow as this crystal's is often half the real one, or less."]}, "run_times": {"this_property": ["r²SCAN DFPT Γ-point phonons, permittivity and Born charges with their ground state (8 atoms, 245 k-points, 384-point k-mesh for the field's response in a reduced basis): 2.0 min on 16 vCPUs (AMD EPYC).", "r²SCAN single point with band energies, 5 runs (8 atoms, 144 k-points): from 4 s (bands at 14 k-points) to 6 s (bands at 49 k-points) on 4 vCPUs (AMD EPYC), summing to 24 s.", "Together these used 33 vCPU-minutes."]}}